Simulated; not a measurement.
{"formula": "C14H14Cl2N2OZn", "space_group": "P-1", "property": "refractive index and optical absorption", "method": {"name": "r²SCAN+rVV10 by independent particles, moved to HSE06's gap, without excitons, local fields, phonons or spin–orbit coupling", "program": "dft", "known_error": "In our tests on three crystals of molecules or rare-gas atoms the refractive index was 6 to 9% too high, partly because their relaxed cells are denser than the measured ones."}, "notes": ["Local fields, which are strong in a molecule or a molecular ion, would lower the index most along its bonds, and can halve the birefringence, though they hardly changed a carbonate's.", "The onsets rest on HSE06's gap, which is too narrow in such crystals, and leave out excitons, which lower a real edge and so take back much of that error, or reverse it. In our two tests, that gap lay 0.3 and 0.4 eV above the measured edge of absorption.", "The remaining notes are on the crystal's structure and ground state.", "In a crystal of molecules, the gap in r²SCAN+rVV10 was typically 35 to 45% narrower than by G₀W₀ in our tests."], "structure": {"cell": {"a": 7.546, "b": 9.045, "c": 10.503, "alpha": 94.26, "beta": 92.38, "gamma": 95.7}, "sites": [["N", "2i", 0.2306, 0.4102, 0.1889], ["N", "2i", 0.2549, 0.5665, 0.9825], ["H", "2i", 0.0394, 0.2495, 0.492], ["H", "2i", 0.0881, 0.4277, 0.5752], ["H", "2i", 0.1404, 1.0157, 0.5788], ["H", "2i", 0.1531, 0.9998, 0.8141], ["H", "2i", 0.1583, 0.8342, 0.9912], ["H", "2i", 0.236, 0.1263, 0.3776], ["H", "2i", 0.2632, 0.3118, 0.5496], ["H", "2i", 0.2362, 0.8812, 0.4765], ["H", "2i", 0.3302, 0.3755, 0.8819], ["H", "2i", 0.3728, 0.0184, 0.5745], ["H", "2i", 0.3288, 0.0002, 0.1796], ["H", "2i", 0.3555, 0.1431, 0.9814], ["H", "2i", 0.3437, 0.662, 0.5637], ["H", "2i", 0.3527, 0.4975, 0.7381], ["Zn", "2i", 0.2207, 0.632, 0.1729], ["C", "2i", 0.1387, 0.3455, 0.5098], ["C", "2i", 0.1989, 0.8904, 0.7984], ["C", "2i", 0.2022, 0.798, 0.8978], ["C", "2i", 0.2153, 0.3355, 0.2929], ["C", "2i", 0.2485, 0.9442, 0.5699], ["C", "2i", 0.2499, 0.8435, 0.6767], ["C", "2i", 0.2485, 0.1855, 0.2923], ["C", "2i", 0.257, 0.6553, 0.8781], ["C", "2i", 0.2791, 0.3408, 0.0796], ["C", "2i", 0.2909, 0.4297, 0.9704], ["C", "2i", 0.2997, 0.1153, 0.1803], ["C", "2i", 0.3152, 0.1931, 0.0711], ["C", "2i", 0.3044, 0.7004, 0.658], ["C", "2i", 0.3086, 0.6071, 0.7565], ["O", "2i", 0.1681, 0.4175, 0.3938], ["Cl", "2i", 0.0083, 0.2447, 0.7823], ["Cl", "2i", 0.4708, 0.7554, 0.264]], "relaxed_in": "r²SCAN+rVV10", "starting_structure": "a measured one from the Crystallography Open Database"}, "values": {"refractive_index_at_long_wavelengths": 1.88, "electronic_permittivity": 3.53, "refractive_index_at_589_nm": 2.04, "refractive_index_at_589_nm_by_polarisation": {"at 23° from a": 1.61, "at 44° from c": 1.91, "at 38° from b": 2.5}, "birefringence_at_long_wavelengths": 0.577, "birefringence_at_589_nm": 0.888, "abbe_number": null, "onset_of_direct_absorption_at_1_per_μm_eV": 2.81, "onset_above_band_gap_eV": 0.15, "onset_of_direct_absorption_at_10_per_μm_eV": 2.85, "direct_absorption_at_589_nm_per_μm": 0, "efficiency_of_an_ideal_solar_cell_0.5_μm_thick_by_direct_absorption_percent": 7.3}, "ground_state": {"method": "r²SCAN+rVV10", "program": "dft", "energy_above_hull_meV_per_atom": 194, "magnetic_order": "none"}, "notes_on_the_results": {"notes": ["Every transition is moved up by 0.64 eV, which makes the least direct gap 2.67 eV, as in HSE06. That is also its band gap, to within 0.02 eV.", "The transition across r²SCAN+rVV10's least direct gap, at Γ, is forbidden or nearly so: its Kane energy 2|p|²/m is under 0.01 eV. The first transition at that point whose mean Kane energy is 1 eV or more lies 0.17 eV higher.", "Some polarisation reaches 1 per μm at 2.79 eV, and at 3.64 eV all of them do, a spread of 0.85 eV. The first polarisation lies at 35° from b and the last at 24° from a, 58° apart.", "Up to 10 eV, the mean ε₂, smoothed by 0.1 eV, has 7 peaks, of which the lowest in energy and the most prominent are 4.9 at 3.0 eV, 4.1 at 3.3 eV, 2.3 at 6.2 eV and 1.6 at 7.3 eV.", "The mean index rises by 0.2505 from 656 to 486 nm, for an Abbe number of 4.1, which doesn't count, since the crystal absorbs at or near those wavelengths.", "Sunlight (AM1.5G) offers 4.5 mA/cm² above the band gap of 2.65 eV, of which a film 500 nm thick on a mirror, with no reflection at its front, absorbs 3.4. With only the radiative loss of a perfect absorber with that gap, a film's efficiency would be 7.3%.", "The remaining notes are on the crystal's structure and ground state.", "Its volume ends 7% smaller than in the measured structure from which it began. The calculation leaves out thermal and zero-point expansion."]}, "run_times": {"this_property": ["HSE06 single point with band energies (68 atoms, 12 k-points, bands at 6 k-points): 44 s on 32 vCPUs (Intel Xeon).", "r²SCAN+rVV10 single point with independent-particle optics (68 atoms, 24 k-points, 12-point k-mesh for the optics, 281 bands, k·p interpolation between the k-points): 84 s on 16 vCPUs (Intel Xeon).", "r²SCAN+rVV10 single point with independent-particle optics (68 atoms, 24 k-points, 1 k-point for the optics, 89 empty bands): 41 s on 16 vCPUs (Intel Xeon).", "Together these used 57 vCPU-minutes."]}}